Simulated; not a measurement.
{"material": "amorphous SiO₂/largely crystalline HfO₂ with an oxide layer of 75% P and 25% Ta", "family": "dipole layers between amorphous silica and largely crystalline hafnia", "design": {"dopant": "Ta", "codopant": "P", "share": 75}, "added_cations_1e14_per_cm2": {"P": 5.44, "Ta": 1.81}, "method": "Learned potentials made this structure. NEP89 quenched the two films, and PET-MAD relaxed them, and then, with every mass set to 25 u, melted the middle of the stack at 5000 K, held it at 3200 K for 4.5 ps, cooled it to 1400 K in 9 ps and then to 100 K, and relaxed it. r²SCAN at 500 eV (PAW, Γ point, dipole correction) then relaxed it for up to 12 steps, towards 0.12 eV/Å. Atoms tagged 0 stayed where the potentials put them, and those tagged 2 moved as one body. The undoped stacks' and crystalline oxides' values were calculated beforehand in the DFT code, with the same PAW files. A threshold shift is the vacuum step of a blank, which is the same stack with a layer of HfO₂, less this stack's. In trials with P alone, no chain of bonds joined the silica to the hafnia in 3 of 16 cells. The shift of such a cell is that of two separate faces with the oxide between them, and not of a bonded gate stack.", "check_against_measurements": "This method missed its check: for six elements, differences between mean shifts were 0.32 V off, where 0.25 was allowed and predicting no change gives 0.44. That supports a large change's direction, and not its size. The other quantities are unchecked.", "limits": "There is no silicon channel, gate metal or fixed charge, and the layer was put at the interface by hand. The potentials have no explicit long-range electrostatics. PET-MAD's energies favour large dipoles more than r²SCAN's do, so it probably exaggerates differences between layers. The slab's free faces can set its gap. The melt's height is fixed by an assumed volume for each oxide, which the added thickness mostly repeats.", "note": "This is one small glass. Its step scatters from glass to glass by 0.6 to 1.2 V, depending on the layer, so only the mean of many is a prediction. A state's shares are as the DFT code divides it among the atoms, and another division would give other shares.", "zero_of_the_shifts": "The blank only adds HfO₂ to HfO₂, which should shift nothing, yet its vacuum step lies 0.26 ± 0.05 V from that of the stack with no layer, for an unknown cause. So the zero of these shifts is unsure by about that much, and those from the blank were mostly more negative than the measured ones.", "r2SCAN": {"vacuum_step_hafnia_less_silica_eV": -1.9, "slab_gap_eV": 3.635, "highest_filled_state_shares": {"O": 0.94, "Si": 0.0, "Hf": 0.01, "P": 0.05, "Ta": 0.0}, "lowest_empty_state_shares": {"O": 0.4, "Si": 0.0, "Hf": 0.6, "P": 0.0, "Ta": 0.0}, "threshold_shift_V": 0.356, "largest_force_left_eV_per_angstrom": 0.275, "dopants": {"P": {"effective_coordination_number": 3.91, "oxygen_bond_angstrom": 1.535, "share_of_its_oxygens_on_Si": 0.21, "share_of_its_oxygens_on_Hf": 0.42}, "Ta": {"effective_coordination_number": 5.84, "oxygen_bond_angstrom": 1.983, "share_of_its_oxygens_on_Si": 0.25, "share_of_its_oxygens_on_Hf": 0.17}}, "Si_O_Si_bridges": 43, "oxygens_on_one_Si": 10, "O_O_bonds": 0}, "structure_from_the_learned_potentials": {"cell_angstrom": [10.5, 10.5, 30.0], "elements": "O Si Si Si O O O Si O O O O O O O Si O O Si Si O O Si O O Si O O Si O Si O Si O Si O O O Si O O O O O Si Si O O O Si O O O O Si O O Si O O O O O Si O Si O Si Si Si O O O O O Hf O Hf O O Hf Hf Hf Hf Hf O O O Hf O O O O Hf O Hf O O O O O O O O O O O O O Hf O Hf Hf O Hf Hf O O O O Hf Hf O O O Hf O O Hf O Hf Hf Hf O O O Hf O O O O Hf O O O P O O O O P O O O P P O O O O O O P O Ta O Ta P O O O O", "tags": "1110101001101010110001001000111010000111111011110110101010000101001110101111211111112121212222212212122212221221222111112111222111222211221221211111111111111111111111111111", "positions_angstrom": [[0.002, 7.123, 13.535], [5.799, 9.313, 10.096], [0.976, 7.074, 12.182], [6.634, 8.382, 7.343], [5.813, 1.452, 12.247], [3.826, 2.789, 8.658], [7.597, 0.309, 13.94], [9.465, 2.589, 8.111], [0.504, 2.255, 7.647], [8.476, 6.222, 14.935], [0.192, 7.577, 10.851], [0.215, 10.23, 7.605], [4.421, 8.461, 10.495], [9.564, 5.928, 5.924], [5.269, 0.339, 10.07], [0.152, 10.073, 5.969], [0.357, 3.0, 11.566], [6.656, 3.684, 11.086], [8.408, 1.641, 5.674], [4.251, 2.934, 7.118], [5.741, 6.997, 7.345], [3.618, 10.362, 12.072], [5.97, 5.375, 7.266], [7.142, 5.053, 6.202], [6.234, 6.274, 11.041], [5.689, 0.572, 5.936], [8.088, 7.968, 6.8], [10.138, 7.206, 8.234], [10.35, 1.667, 10.77], [1.304, 5.493, 12.042], [5.957, 4.888, 10.272], [8.391, 1.663, 7.309], [3.423, 3.479, 10.035], [6.766, 9.087, 8.785], [2.854, 0.858, 5.982], [1.548, 0.157, 5.31], [4.211, 0.313, 5.266], [1.027, 0.924, 9.862], [9.852, 6.746, 9.742], [3.484, 7.189, 15.168], [4.359, 4.744, 10.312], [9.813, 0.91, 14.571], [1.94, 4.059, 9.886], [4.683, 4.481, 6.819], [9.308, 4.971, 17.97], [3.69, 8.742, 11.95], [6.826, 8.86, 11.295], [9.28, 2.219, 9.67], [3.076, 2.492, 6.057], [6.638, 2.816, 12.444], [10.116, 5.175, 10.078], [6.43, 4.784, 8.702], [8.313, 7.116, 9.964], [9.149, 4.119, 7.714], [7.395, 7.352, 11.26], [2.651, 0.53, 7.592], [2.249, 8.055, 12.222], [9.586, 7.378, 6.701], [9.504, 0.503, 5.276], [8.792, 3.213, 5.275], [6.974, 1.133, 5.085], [3.596, 2.295, 11.121], [6.045, 9.573, 6.43], [4.536, 1.008, 11.382], [5.433, 1.809, 6.973], [8.686, 4.574, 6.22], [9.66, 0.704, 11.884], [8.854, 1.136, 13.26], [0.781, 4.433, 10.938], [1.196, 0.878, 8.226], [8.178, 2.566, 12.873], [10.424, 8.464, 5.803], [8.437, 2.566, 21.273], [4.555, 9.003, 17.118], [1.533, 10.446, 20.708], [5.238, 6.654, 19.466], [10.216, 1.306, 23.099], [10.21, 6.601, 20.694], [5.086, 7.856, 21.209], [6.59, 2.637, 19.248], [4.928, 1.473, 19.686], [10.198, 3.524, 20.724], [10.161, 9.843, 20.821], [6.744, 9.18, 20.824], [6.716, 5.084, 24.488], [1.435, 2.522, 21.298], [4.967, 9.036, 24.852], [5.101, 2.775, 21.305], [4.967, 7.668, 23.382], [1.158, 3.762, 19.088], [3.211, 3.834, 22.902], [6.715, 6.552, 23.093], [10.219, 3.834, 22.905], [10.215, 5.083, 24.491], [3.214, 1.305, 23.097], [8.276, 1.574, 18.855], [4.963, 3.787, 24.853], [1.468, 9.033, 24.854], [6.819, 5.677, 19.947], [10.215, 6.553, 23.098], [6.964, 9.321, 16.495], [1.468, 3.786, 24.865], [1.465, 0.976, 24.914], [8.465, 0.98, 24.913], [6.34, 8.515, 18.853], [8.462, 6.231, 24.912], [6.723, 3.832, 22.905], [4.967, 0.978, 24.906], [1.133, 5.183, 21.093], [4.966, 2.418, 23.381], [6.723, 9.082, 22.899], [1.734, 1.421, 19.037], [1.465, 7.668, 23.379], [1.464, 6.23, 24.912], [8.466, 7.67, 23.38], [3.242, 7.23, 17.126], [3.382, 0.156, 19.18], [8.968, 3.624, 18.874], [10.197, 1.385, 19.668], [1.241, 7.967, 21.237], [10.216, 10.33, 24.485], [3.189, 9.178, 20.605], [8.463, 1.039, 17.005], [8.934, 5.098, 21.133], [3.217, 6.554, 23.097], [6.718, 10.333, 24.484], [10.218, 9.082, 22.898], [8.158, 10.496, 20.245], [6.951, 3.953, 20.811], [8.659, 8.062, 21.21], [1.465, 2.421, 23.388], [8.468, 2.422, 23.386], [3.215, 10.329, 24.484], [8.471, 3.788, 24.863], [5.261, 6.368, 17.402], [3.362, 2.665, 19.386], [3.214, 5.082, 24.489], [6.719, 1.304, 23.094], [4.183, 5.259, 20.257], [4.967, 6.23, 24.915], [8.469, 9.036, 24.855], [2.824, 4.057, 20.816], [3.215, 9.081, 22.897], [5.896, 6.793, 14.667], [4.623, 8.253, 13.201], [1.42, 4.058, 17.539], [8.233, 6.996, 12.593], [6.041, 0.35, 18.242], [3.395, 7.758, 19.166], [5.834, 3.582, 13.631], [5.913, 9.444, 17.597], [5.045, 4.446, 15.805], [10.057, 6.101, 18.831], [7.272, 3.864, 15.605], [8.98, 7.233, 13.943], [4.463, 6.89, 13.988], [1.841, 2.675, 17.107], [5.55, 1.894, 15.582], [5.131, 10.385, 20.948], [10.323, 8.868, 19.053], [1.432, 8.093, 17.237], [4.075, 5.772, 13.136], [5.861, 3.258, 15.177], [8.77, 8.644, 14.396], [8.523, 10.29, 15.557], [2.354, 5.264, 17.38], [6.608, 5.666, 16.06], [0.436, 9.177, 17.639], [9.813, 9.181, 16.622], [1.109, 0.037, 17.684], [0.006, 4.441, 16.94], [7.966, 5.621, 17.398]]}, "structure_after_r2SCAN": {"cell_angstrom": [10.5, 10.5, 30.0], "elements": "O Si Si Si O O O Si O O O O O O O Si O O Si Si O O Si O O Si O O Si O Si O Si O Si O O O Si O O O O O Si Si O O O Si O O O O Si O O Si O O O O O Si O Si O Si Si Si O O O O O Hf O Hf O O Hf Hf Hf Hf Hf O O O Hf O O O O Hf O Hf O O O O O O O O O O O O O Hf O Hf Hf O Hf Hf O O O O Hf Hf O O O Hf O O Hf O Hf Hf Hf O O O Hf O O O O Hf O O O P O O O O P O O O P P O O O O O O P O Ta O Ta P O O O O", "tags": "1110101001101010110001001000111010000111111011110110101010000101001110101111211111112121212222212212122212221221222111112111222111222211221221211111111111111111111111111111", "positions_angstrom": [[0.254, 7.181, 13.337], [5.913, 9.431, 10.112], [1.317, 7.09, 12.086], [6.634, 8.382, 7.343], [5.939, 1.588, 12.388], [3.826, 2.789, 8.658], [8.086, 0.522, 14.211], [9.465, 2.589, 8.111], [0.504, 2.255, 7.647], [8.942, 6.732, 15.037], [0.661, 7.595, 10.69], [0.215, 10.23, 7.605], [4.565, 8.557, 10.501], [9.564, 5.928, 5.924], [5.428, 0.471, 10.144], [0.152, 10.073, 5.969], [0.448, 3.05, 11.55], [6.707, 3.827, 11.211], [8.408, 1.641, 5.674], [4.251, 2.934, 7.118], [5.741, 6.997, 7.345], [3.856, 10.41, 12.184], [5.97, 5.375, 7.266], [7.142, 5.053, 6.202], [6.474, 6.395, 11.027], [5.689, 0.572, 5.936], [8.088, 7.968, 6.8], [10.138, 7.206, 8.234], [10.425, 1.723, 10.753], [1.574, 5.494, 12.012], [6.059, 4.994, 10.307], [8.391, 1.663, 7.309], [3.538, 3.522, 10.044], [6.766, 9.087, 8.785], [2.854, 0.858, 5.982], [1.548, 0.157, 5.31], [4.211, 0.313, 5.266], [1.078, 0.951, 9.858], [10.063, 6.827, 9.774], [4.12, 7.633, 15.326], [4.454, 4.816, 10.344], [10.31, 1.388, 14.427], [2.045, 4.076, 9.873], [4.683, 4.481, 6.819], [10.196, 5.445, 18.006], [3.966, 8.797, 12.011], [6.961, 9.041, 11.298], [9.318, 2.25, 9.68], [3.076, 2.492, 6.057], [6.768, 2.955, 12.567], [10.228, 5.25, 10.149], [6.43, 4.784, 8.702], [8.621, 7.355, 10.181], [9.149, 4.119, 7.714], [7.567, 7.55, 11.353], [2.651, 0.53, 7.592], [2.573, 8.05, 12.313], [9.586, 7.378, 6.701], [9.504, 0.503, 5.276], [8.792, 3.213, 5.275], [6.974, 1.133, 5.085], [3.743, 2.364, 11.161], [6.045, 9.573, 6.43], [4.706, 1.104, 11.476], [5.433, 1.809, 6.973], [8.686, 4.574, 6.22], [9.762, 0.773, 11.886], [9.126, 1.369, 13.279], [0.917, 4.472, 10.94], [1.196, 0.878, 8.226], [8.342, 2.717, 12.85], [10.424, 8.464, 5.803], [9.413, 3.117, 21.333], [5.529, 9.463, 17.246], [2.544, 11.016, 20.761], [6.226, 7.123, 19.598], [11.216, 1.871, 23.155], [11.146, 7.159, 20.693], [6.121, 8.377, 21.293], [7.586, 3.13, 19.289], [5.909, 2.001, 19.719], [11.176, 4.071, 20.792], [11.181, 10.391, 20.885], [7.734, 9.734, 20.886], [7.716, 5.65, 24.543], [2.443, 3.105, 21.374], [5.967, 9.602, 24.908], [6.133, 3.226, 21.361], [5.967, 8.234, 23.437], [2.1, 4.25, 19.151], [4.211, 4.399, 22.957], [7.715, 7.117, 23.149], [11.219, 4.399, 22.96], [11.215, 5.648, 24.546], [4.214, 1.87, 23.152], [9.279, 2.067, 18.933], [5.963, 4.352, 24.908], [2.468, 9.598, 24.909], [7.856, 6.15, 19.885], [11.215, 7.118, 23.153], [7.946, 9.682, 16.643], [2.468, 4.351, 24.92], [2.465, 1.541, 24.97], [9.465, 1.545, 24.969], [7.33, 8.939, 18.967], [9.462, 6.796, 24.967], [7.723, 4.397, 22.96], [5.967, 1.543, 24.962], [2.115, 5.772, 21.064], [5.966, 2.984, 23.436], [7.723, 9.647, 22.954], [2.714, 1.962, 19.059], [2.465, 8.233, 23.434], [2.464, 6.795, 24.967], [9.466, 8.235, 23.435], [4.168, 7.734, 17.285], [4.353, 0.689, 19.198], [9.961, 4.109, 18.95], [11.202, 1.909, 19.756], [2.178, 8.556, 21.266], [11.216, 10.895, 24.54], [4.183, 9.738, 20.666], [9.452, 1.426, 17.104], [9.928, 5.648, 21.185], [4.217, 7.119, 23.153], [7.718, 10.898, 24.539], [11.218, 9.647, 22.953], [9.152, 11.051, 20.366], [7.901, 4.471, 20.851], [9.635, 8.602, 21.276], [2.465, 2.986, 23.444], [9.468, 2.988, 23.442], [4.215, 10.894, 24.539], [9.471, 4.353, 24.918], [6.115, 6.812, 17.525], [4.349, 3.223, 19.449], [4.214, 5.647, 24.544], [7.719, 1.869, 23.149], [5.351, 5.721, 20.601], [5.967, 6.795, 24.97], [9.469, 9.601, 24.91], [3.786, 4.628, 20.852], [4.215, 9.646, 22.952], [6.384, 6.922, 14.688], [5.033, 8.255, 13.124], [2.356, 4.583, 17.614], [8.36, 7.45, 12.769], [7.062, 0.765, 18.383], [4.374, 8.232, 19.329], [6.104, 3.661, 13.879], [6.895, 9.872, 17.728], [5.787, 4.707, 16.148], [10.852, 6.658, 18.832], [7.932, 4.235, 15.424], [9.391, 7.635, 13.916], [4.91, 7.042, 14.131], [2.81, 3.224, 17.148], [6.387, 2.204, 16.0], [6.081, 10.902, 20.993], [11.204, 9.474, 19.069], [2.404, 8.661, 17.412], [4.344, 5.851, 13.518], [6.505, 3.529, 15.399], [9.586, 9.038, 14.379], [9.387, 10.698, 15.638], [3.28, 5.798, 17.558], [7.338, 5.987, 16.111], [1.367, 9.737, 17.671], [10.823, 9.642, 16.566], [2.011, 0.612, 17.696], [0.952, 4.968, 17.006], [8.791, 5.831, 17.36]]}, "run_times": ["melt and quench of 2 cells with the learned potential PET-MAD, 64 runs (172 atoms): 2,113 to 5,304 s each on 4 vCPUs (AMD EPYC, Intel Xeon).", "r²SCAN relaxation, 128 runs (172 atoms): 117 to 1,075 s each on 16 vCPUs (AMD EPYC, Intel Xeon).", "HSE06 single point, 4 runs (172 atoms): 440 to 732 s each on 16 vCPUs (AMD EPYC, Intel Xeon)."]}